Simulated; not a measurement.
{"formula": "AgCuF5", "space_group": "C2/m", "property": "relaxed structure and formation energy", "method": {"name": "r²SCAN+U+rVV10 (U = 3 eV on Cu)", "program": "dft", "known_error": "On oxides, oxysalts and halides of mono- and divalent Cu in our tests, each left out of the fit of its elements' energies, it missed measured formation enthalpies by 0.02 eV per atom on average. Its competing phases and elements may have used one too. Put on one zero, their energies agreed within 0.13 meV per atom in nine of ten, but about one magnetic run in fifty ended in another state."}, "notes": ["A learned potential took the relaxation's first steps, and DFT finished it. No distortion of lower symmetry was looked for, except any that an order of spins or orbitals brings, so the crystal may be unstable against one.", "The hull is built from a list of measured and predicted phases of these elements, in the same method. Most of those were relaxed by a learned potential and then loosely by DFT, which in a few left the potential's cell as it was.", "The energies of the metals with a U, and of O₂, F₂ and Cl₂, each have a shift that is fitted to measured formation enthalpies.", "A label such as Cu1 counts that element's sites, in the structure's order.", "The formation energy is relative to fcc Ag, Cu's fitted energy and F₂'s fitted energy.", "r²SCAN+U+rVV10 can choose the wrong magnetic order, or give one to a crystal that really has none.", "Where Cu is beyond divalent, the gap and the moments can be false: r²SCAN with a U gave both to LaCuO₃, whose films are paramagnetic metals (Wang et al., arXiv:2504.07369, 2025).", "With a U, an order of the d orbitals can distort a crystal far more than it really does."], "caution": "Some of these results are doubtful; see the notes after them.", "structure": {"cell": {"a": 10.616, "b": 5.586, "c": 7.148, "beta": 110.71}, "sites": [["Ag", "4i", 0.3634, 0, 0.1817], ["Cu", "2a", 0, 0, 0], ["Cu", "2c", 0, 0, 0.5], ["F", "4i", 0.0634, 0, 0.2825], ["F", "8j", 0.1291, 0.2403, 0.6152], ["F", "8j", 0.1298, 0.2389, 0.0187]], "relaxed_in": "r²SCAN+U+rVV10 (U = 3 eV on Cu)", "before_relaxation": {"source": "a calculated one from the Alexandria database", "space_group": "Cmcm", "cell": {"a": 5.683, "b": 10.634, "c": 7.319}, "sites": [["Ag", "4c", 0, 0.3718, 0.25], ["Cu", "4a", 0, 0, 0], ["F", "4c", 0, 0.0664, 0.25], ["F", "16h", 0.2439, 0.1222, 0.5552]]}}, "values": {"formation_energy_eV_per_atom": -1.438, "energy_above_hull_meV_per_atom": 42, "band_gap_eV": 0.26, "gap_is_direct": true, "least_direct_gap_eV": 0.26, "density_g_per_cm3": 4.46, "volume_Å3_per_atom": 14.16, "magnetic_order": "ferrimagnetic", "kind_of_order_is_decided_in_this_method": true, "net_moment_μB_per_formula_unit": 1.0, "dimensions_of_bonding": 2, "is_polar": false, "nearest_neighbours_Å": {"Cu–F": 1.89, "Ag–F": 2.03}, "neighbours": {"Ag": "6 F (2 at 2.03, 2 at 2.06 and 2 at 2.69 Å)", "Cu1": "6 F at 1.89 Å [CuF₆ octahedron]", "Cu2": "6 F (4 at 1.89 and 2 at 1.90 Å) [CuF₆ octahedron, angles 87 to 93°]", "F1": "2 Cu at 1.89 and 1.90 Å (141° apart)", "F2": "1 Cu at 1.89 Å and 1 Ag at 2.03 Å (Cu–F–Ag 131°)", "F3": "1 Cu at 1.89 Å and 2 Ag at 2.06 and 2.69 Å"}, "shortest_distances_of_other_pairs_Å": {"Ag–Cu": 3.57, "Cu–Cu": 3.57, "Ag–Ag": 3.99}, "lowest_mixture_of_other_formulas": [{"formula": "Ag3F8", "space_group": "P2_1/c", "share_of_atoms": 0.524, "formation_energy_eV_per_atom": -1.225, "structure_is_from": "the Materials Project"}, {"formula": "CuF2", "space_group": "P2_1/c", "share_of_atoms": 0.286, "formation_energy_eV_per_atom": -1.88, "structure_is_from": "the Materials Project"}, {"formula": "CuF3", "space_group": "R-3c", "share_of_atoms": 0.191, "formation_energy_eV_per_atom": -1.582, "structure_is_from": "our own calculations"}], "energy_above_that_mixture_meV_per_atom": 42}, "notes_on_the_results": {"notes": ["The crystal's relaxation began in space group Cmcm with 14 atoms in the primitive cell, and didn't keep that symmetry.", "The strongest bonds, judged by their lengths, form layers, and the shortest contact between those is F–F at 2.66 Å.", "Another structure of this formula, one built by analogy with a form of CuAuF₅, in space group P-1, lies 33 meV per atom below the crystal. That structure has a formation energy of −1.471 eV per atom and 12.8 Å³ per atom, and is listed with 7 atoms in its primitive cell. On its own mesh of k-points, that structure's gap is 1.1 eV in r²SCAN+U+rVV10 (a full calculation may find another magnetic order, and a gap that differs by about 1 eV).", "Occupations of the d shells' natural orbitals, out of 1 for each spin, with U = 3 eV on Cu: Cu2, majority 0.99 × 4, 0.98 and minority 0.99 × 3, 0.50, 0.37; Cu1, majority 0.99 × 4, 0.98 and minority 0.99 × 3, 0.50, 0.38.", "The electrons with a U may settle in several states, and this is the lowest that a search found in this cell. The orbitals with a U have less symmetry than the starting structure, and the atoms were free to follow.", "The band gap is direct, at the zone-boundary point k = (1, 0, 0). Both edges of the gap belong to the minority spin. The valence bands are as high at Γ, to within 0.01 eV. Here k is in the reciprocal axes of the conventional cell.", "The crystal has moments on Ag, which has no U, and in our tests on such compounds so narrow a gap in r²SCAN+U+rVV10 was typically a seventh of HSE06's."]}, "run_times": {"relaxation_and_ground_state": ["The learned potential PET-MAD, first guess at the structure, which DFT may not use (14 atoms): 16 s on 4 vCPUs (AMD EPYC).", "r²SCAN+U+rVV10 single point, 2 runs (14 atoms, spin-polarised): 50 s (90 k-points, light settings) and 58 s (48 k-points) on 4 vCPUs (AMD EPYC).", "r²SCAN+U+rVV10 single point, 4 runs (spin-polarised, light settings): from 20 s (14 atoms, 108 k-points) to 68 s (28 atoms, 72 k-points) on 16 vCPUs (AMD EPYC), summing to 2.6 min.", "r²SCAN+U+rVV10 search for the lowest filling of the orbitals, 3 runs (spin-polarised, light settings): from 33 s (14 atoms, 15 k-points) to 40 s (28 atoms, 9 k-points) on 4 vCPUs (AMD EPYC), summing to 1.8 min.", "r²SCAN+U+rVV10 single point, 10 runs: from 13 s (14 atoms, 90 k-points, light settings) to 27 s (14 atoms, 96 k-points, spin-polarised, light settings) on 4 vCPUs (AMD EPYC), summing to 3.3 min.", "r²SCAN+U+rVV10 single point, 38 runs (spin-polarised): from 9 s (14 atoms, 120 k-points, light settings) to 39 s (28 atoms, 48 k-points, light settings) on 16 vCPUs, summing to 11 min.", "r²SCAN+U+rVV10 relaxation, 26 runs (spin-polarised): from 17 s (14 atoms, 240 k-points, 2 steps) to 91 s (28 atoms, 96 k-points, 14 steps) on 16 vCPUs (AMD EPYC), summing to 16 min.", "r²SCAN+U+rVV10 single point with band energies, 2 runs (14 atoms, 245 k-points, spin-polarised): 15 s (bands at 24 k-points) and 40 s (bands at 167 k-points) on 16 vCPUs (AMD EPYC).", "Together these used 8.7 vCPU-hours."]}}